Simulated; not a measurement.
{"formula": "Fr2KZnF6", "space_group": "Fm-3m", "property": "orbital make-up of the electronic states", "method": {"name": "r²SCAN, with Löwdin's projections of the states", "program": "our DFT code", "known_error": "In our tests on 61 crystals, our DFT code and VASP agreed within 0.05 eV on a centre and 1 point on a share nine times in ten, but another choice of orbitals often changes a share by 10 to 60% of itself, and typically moves a centre by 0.1 eV, or by 0.3 for an early metal's d and 0.7 for a metal's p."}, "notes": ["Our DFT code projects the states on free atoms' orbitals, made orthogonal by Löwdin's method, and our own script averages over energy, so counts and shares are approximate.", "A shell's centre is the mean energy of the middle 80% of its filled states, over all its element's atoms, and its marks are the means around their 10% and 90% points. Its count includes its share of the bonds, so a formally empty shell has one too.", "What a shell has below the lowest energy that is counted, as in the 2s bands of N, O and F, is left out, so its count can be short.", "In our tests against measurement (in arXiv:1505.05245 and arXiv:2007.11150), r²SCAN put the d states of Zn and Cd 1.6 to 3.2 eV too high.", "Energies are from the Fermi level, and states are counted down to −12 eV, or −17 for K 3p and Zn 3d. A shell may have gaps between its marks, so its centre is a mean and needn't be a level. Weight in a distant band can pull a mark far out, and the centre too.", "Densities of states are of both spins, and are converged to about 5%, except beside narrow peaks and in dips. Those at the Fermi level are averaged over about 0.1 eV, so beside a steep edge they take in its tail.", "The empty d shells of Fr and K aren't projected on, though those of Ca, Sr and Ba are. So the other atoms' figures take in part of that weight, and can read up to about a fifth higher than they would beside one of those three.", "The rest of the states lies in shells that aren't named, such as most elements' outer s, or in no orbital, as between the atoms. Most metals' empty p shells aren't projected on, so their neighbours' counts and shares take in part of that weight.", "The values leave out spin–orbit coupling.", "The remaining notes are on the crystal's structure and ground state.", "Nearly all the compounds of Fr from which the hull is built are copies of like elements' compounds, so a missing competing phase is likelier than usual.", "Without a U, r²SCAN can turn an insulating oxide or halide with moments into a metal.", "r²SCAN can give a metal moments that are too large, or that the real one lacks, and can choose the wrong order."], "caution": "The crystal's structure or ground state is in some doubt; see the notes after the results.", "values": {"filled_shells": {"K 3p": {"electrons_per_atom": 6.0, "centre_eV": -10.45, "lower_mark_eV": -10.5, "upper_mark_eV": -10.4}, "Zn 3d": {"electrons_per_atom": 9.7, "centre_eV": -4.57, "lower_mark_eV": -5.4, "upper_mark_eV": -1.9}, "F 2p": {"electrons_per_atom": 5.7, "centre_eV": -1.64, "lower_mark_eV": -4.0, "upper_mark_eV": -0.8}}, "states_at_the_fermi_level_per_eV_per_atom": 0.88, "mean_states_per_eV_per_atom_in_ranges_from_the_fermi_level": {"−1.5 to 0 eV": 1.55, "−0.3 to 0 eV": 0.33, "0 to 0.3 eV": 0.33, "0 to 1.5 eV": 0.066}, "shares_at_the_fermi_level_percent": {"F 2p": 73, "Zn 3d": 25, "the rest": 2}, "states_at_the_fermi_level_per_eV_per_atom_of_its_element": {"Zn 3d": 2.16, "F 2p": 1.07}}, "structure": {"cell": {"a": 9.11}, "sites": [["Fr", "8c", 0.25, 0.25, 0.25], ["K", "4a", 0, 0, 0], ["Zn", "4b", 0.5, 0.5, 0.5], ["F", "24e", 0.2855, 0, 0]], "relaxed_in": "r²SCAN", "starting_structure": "a guess, made by putting other elements into another crystal's structure, with its cell estimated from like compounds, by learned potentials and a fit to DFT's volumes"}, "ground_state": {"method": "r²SCAN", "program": "our DFT code", "energy_above_hull_meV_per_atom": 0, "magnetic_order": "ferromagnetic", "kind_of_order_is_decided_in_this_method": false}, "notes_on_the_results": {"notes": ["Within 1.5 eV of the Fermi level the density of states, per eV and atom and averaged over about 0.1 eV, is highest (3.32) at −0.95 eV. It stays above half of that from −1.58 to −0.73 eV, which reaches beyond those 1.5 eV. Within 1.5 eV of the Fermi level it is lowest (0.000) at the upper end of that range.", "The remaining notes are on the crystal's structure and ground state.", "The magnetic order is undecided, since the lowest states are too close to rank with confidence.", "The Zn ions lie on a symmetry axis and, by a rough count from the net moment, may have their d level partly filled. Uniform strains that split it led to no clearly lower state, but no run started from a Jahn–Teller distortion that alternates from ion to ion. So r²SCAN could have missed a gap that needs such a distortion, or an order of the orbitals or charges."]}, "run_times": {"this_property": ["Our DFT code, r²SCAN single point with density of states (10 atoms, 7×7×7 k-mesh, 13×13×13 k-mesh for the density of states, spin-polarised): 23 s on 16 vCPUs (Intel Xeon)."]}}